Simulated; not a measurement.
{"formula": "CrRh6Zn5", "space_group": "Cmmm", "property": "orbital make-up of the electronic states", "method": {"name": "r²SCAN, with Löwdin's projections of the states", "program": "our DFT code", "known_error": "In our tests on 61 crystals, our DFT code and VASP agreed within 0.05 eV on a centre and 1 point on a share nine times in ten, but another choice of orbitals often changes a share by 10 to 60% of itself, and typically moves a centre by 0.1 eV, or by 0.3 for an early metal's d and 0.7 for a metal's p."}, "notes": ["Our DFT code projects the states on free atoms' orbitals, made orthogonal by Löwdin's method, and our own script averages over energy, so counts and shares are approximate.", "A shell's centre is the mean energy of the middle 80% of its filled states, over all its element's atoms, and its marks are the means around their 10% and 90% points. Its count includes its share of the bonds, so a formally empty shell has one too.", "In our tests against measurement (in arXiv:1505.05245 and arXiv:2007.11150), r²SCAN put the d states of Zn and Cd 1.6 to 3.2 eV too high.", "Energies are from the Fermi level, and states are counted down to −12 eV, or −17 for Cr 3d and Zn 3d. A shell may have gaps between its marks, so its centre is a mean and needn't be a level. Weight in a distant band can pull a mark far out, and the centre too.", "Densities of states are of both spins, and are converged to about 5%, except beside narrow peaks and in dips. Those at the Fermi level are averaged over about 0.1 eV, so beside a steep edge they take in its tail.", "The rest of the states lies in shells that aren't named, such as most elements' outer s, or in no orbital, as between the atoms. Most metals' empty p shells aren't projected on, so their neighbours' counts and shares take in part of that weight.", "The remaining notes are on the crystal's structure and ground state.", "r²SCAN puts the magnetic metals Cr, Fe and Co too low in energy beside many of their compounds, so one that has been made can seem unstable, most of all where that element is among its competing phases.", "r²SCAN can give a metal moments that are too large, or that the real one lacks, and can choose the wrong order."], "structure": {"cell": {"a": 4.224, "b": 12.649, "c": 5.982}, "sites": [["Cr", "2a", 0, 0, 0], ["Rh", "4l", 0, 0.5, 0.249], ["Rh", "8n", 0, 0.1658, 0.2493], ["Zn", "2d", 0, 0, 0.5], ["Zn", "4i", 0, 0.3337, 0], ["Zn", "4j", 0, 0.3336, 0.5]], "relaxed_in": "r²SCAN", "starting_structure": "a calculated one from the Alexandria database"}, "values": {"filled_shells": {"Cr 3d": {"electrons_per_atom": 4.8, "centre_eV": -2.09, "lower_mark_eV": -4.4, "upper_mark_eV": -0.4}, "Rh 4d": {"electrons_per_atom": 8.6, "centre_eV": -2.19, "lower_mark_eV": -4.8, "upper_mark_eV": -0.6}, "Zn 3d": {"electrons_per_atom": 10.0, "centre_eV": -6.78, "lower_mark_eV": -7.1, "upper_mark_eV": -5.8}}, "states_at_the_fermi_level_per_eV_per_atom": 0.46, "mean_states_per_eV_per_atom_in_ranges_from_the_fermi_level": {"−1.5 to 0 eV": 1.24, "−0.3 to 0 eV": 0.61, "0 to 0.3 eV": 0.39, "0 to 1.5 eV": 0.34}, "shares_at_the_fermi_level_percent": {"Rh 4d": 63, "Cr 3d": 12, "Zn 3d": 2, "the rest": 23}, "states_at_the_fermi_level_per_eV_per_atom_of_its_element": {"Cr 3d": 0.65, "Rh 4d": 0.58, "Zn 3d": 0.02}}, "ground_state": {"method": "r²SCAN", "program": "our DFT code", "energy_above_hull_meV_per_atom": 2, "magnetic_order": "ferromagnetic"}, "notes_on_the_results": {"notes": ["Within 1.5 eV of the Fermi level the density of states, per eV and atom and averaged over about 0.1 eV, is highest (1.61) at −0.65 eV. Within 1.5 eV of the Fermi level it is lowest (0.19) at +1.15 eV."]}, "run_times": {"this_property": ["Our DFT code, r²SCAN single point with density of states (12 atoms, 486 k-points, 2,816-point k-mesh for the density of states, spin-polarised): 89 s on 16 vCPUs (AMD EPYC)."]}}